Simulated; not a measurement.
{"formula": "KAgZrTe3", "space_group": "P2_1/m", "property": "effective masses", "method": {"name": "r²SCAN+rVV10 without spin–orbit coupling or phonons, as the bare bands' conductivity masses, averaged over each edge's carriers at 300 K", "program": "The DFT code and BoltzTraP2 26.3.1", "known_error": "In our tests against HSE06 with spin–orbit coupling, r²SCAN's mean masses were 8% off for the electrons of 12 semiconductors and 13% off for the holes of nine, which were mostly too light."}, "notes": ["A carrier's mass is the harmonic mean over directions.", "The distance to the next band is the least at one k-point, among the states within 0.1 eV of the edge.", "Spin–orbit coupling on its heavy atoms can change the masses markedly.", "Coordinates of k are in the reciprocal axes of the conventional cell.", "The remaining notes are on the crystal's structure and ground state.", "The ground state's two gaps alone don't show whether spin–orbit coupling has inverted the bands.", "r²SCAN+rVV10 puts Cu's and Ag's filled d levels too high, so such a compound's gap is typically 0.6 to 1.1 eV too narrow, and can close.", "With spin–orbit coupling a gap in r²SCAN+rVV10 is usually too narrow, unless the bands are inverted, so it needn't be nearer the real one than the gap without."], "values": {"electron_mass_mₑ": 0.59, "electron_masses_by_direction_mₑ": {"along b": 0.3, "at 2° from a": 0.69, "at 2° from the normal to the ab plane": 3.8}, "electron_density_of_states_mass_mₑ": 0.82, "effective_density_of_conduction_states_at_300_K_per_cm3": 1.9e+19, "conduction_bottom_at": "zone-boundary point k = (0, 0, 0.5)", "distance_to_the_next_conduction_band_eV": 0.13, "hole_mass_mₑ": 0.44, "hole_masses_by_direction_mₑ": {"along b": 0.18, "along [101]": 0.96, "at 15° from [10−1]": 4.5}, "hole_density_of_states_mass_mₑ": 0.81, "effective_density_of_valence_states_at_300_K_per_cm3": 1.8e+19, "valence_top_at": "Γ", "distance_to_the_next_valence_band_eV": 0.22}, "structure": {"cell": {"a": 8.611, "b": 4.209, "c": 10.765, "beta": 109.82}, "sites": [["K", "2e", 0.2405, 0.25, 0.2052], ["Ag", "2e", 0.4255, 0.25, 0.8999], ["Zr", "2e", 0.803, 0.25, 0.3317], ["Te", "2e", 0.4184, 0.25, 0.6407], ["Te", "2e", 0.7739, 0.25, 0.0603], ["Te", "2e", 0.9424, 0.25, 0.6268]], "relaxed_in": "r²SCAN+rVV10", "starting_structure": "a calculated one, made by putting other elements into a structure from the Materials Project or the Crystallography Open Database and relaxing it with the learned potential PET-OMat"}, "ground_state": {"method": "r²SCAN+rVV10", "program": "dft", "energy_above_hull_meV_per_atom": 0, "magnetic_order": "none"}, "run_times": {"this_property": ["r²SCAN+rVV10 single point with band energies, 6 runs (12 atoms, 60 k-points): from 8 s (bands at 44 k-points) to 47 s (bands at 320 k-points) on 16 vCPUs, summing to 2.3 min.", "BoltzTraP2, band interpolation and Boltzmann transport (12 atoms, 4 bands, 636 irreducible k-points): 17 s on 4 vCPUs (AMD EPYC).", "Together these used 37 vCPU-minutes."]}}